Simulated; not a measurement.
{"formula": "KGaAl2Br8", "space_group": "R-3", "property": "effective masses", "method": {"name": "r²SCAN+rVV10 without spin–orbit coupling or phonons, as the bare bands' conductivity masses, averaged over each edge's carriers at 300 K", "program": "The DFT code and BoltzTraP2 26.3.1", "known_error": "We have no test on bands as narrow as its holes', whose masses depend strongly on the functional, and whose real carriers often hop as small polarons, while in our tests the electrons' masses of 12 semiconductors were 8% off HSE06's."}, "notes": ["A carrier's mass is the harmonic mean over directions.", "The distance to the next band is the least at one k-point, among the states within 0.1 eV of the edge.", "Coordinates of k are in the reciprocal axes of the conventional cell.", "The remaining notes are on the crystal's structure and ground state.", "The gap of a halide in r²SCAN+rVV10 is typically 25 to 35% too narrow, by our tests."], "values": {"electron_mass_mₑ": 0.53, "electron_masses_by_direction_mₑ": {"in the ab plane": 0.44, "along c": 0.92}, "electron_density_of_states_mass_mₑ": 0.54, "effective_density_of_conduction_states_at_300_K_per_cm3": 1e+19, "conduction_bottom_at": "zone-boundary point k = (0, 0, 1.5)", "distance_to_the_next_conduction_band_eV": 0.49, "hole_mass_mₑ": 3.1, "hole_masses_by_direction_mₑ": {"in the ab plane": 2.4, "along c": 8.0}, "hole_density_of_states_mass_mₑ": 8.1, "effective_density_of_valence_states_at_300_K_per_cm3": 5.8e+20, "valence_top_at": "near k = (0.13, 0.13, 0.02)", "distance_to_the_next_valence_band_eV": 0.62}, "structure": {"cell": {"a": 6.852, "c": 28.527}, "sites": [["K", "3a", 0, 0, 0], ["Ga", "3b", 0, 0, 0.5], ["Al", "6c", 0, 0, 0.2557], ["Br", "6c", 0, 0, 0.3362], ["Br", "18f", -0.0058, 0.3716, 0.4373]], "relaxed_in": "r²SCAN+rVV10", "starting_structure": "a calculated one from the Alexandria database"}, "ground_state": {"method": "r²SCAN+rVV10", "program": "dft", "energy_above_hull_meV_per_atom": 23, "magnetic_order": "none"}, "run_times": {"this_property": ["r²SCAN+rVV10 single point with band energies, 5 runs (12 atoms, 32 k-points): from 7 s (bands at 35 k-points) to 23 s (bands at 320 k-points) on 16 vCPUs (Intel Xeon), summing to 77 s.", "r²SCAN+rVV10 single point with band energies (12 atoms, 32 k-points, bands at 1 k-point): 4 s on 4 vCPUs (AMD EPYC).", "BoltzTraP2, band interpolation and Boltzmann transport (12 atoms, 3 bands, 511 irreducible k-points): 2 s on 4 vCPUs (AMD EPYC).", "Together these used 21 vCPU-minutes."]}}